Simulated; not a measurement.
{"formula": "SrYAl4", "space_group": "F-43m", "property": "optical response and colour of a metal", "method": {"name": "r²SCAN", "program": "dft", "known_error": "In our tests on 21 metals, its reflectance near 633 nm missed the measured one by 4 percentage points in the median, but by 19 to 28 in copper, TiN and AuAl₂, and in an earlier test by 38 in VN."}, "notes": ["The spectrum is that of independent particles, without local fields or spin–orbit coupling. The free electrons' damping isn't calculated, but taken as 0.1 eV. The transitions between bands are smeared by 0.1 eV, and their lifetimes, which would smooth peaks and dips, are left out.", "A reflectance is a flat surface's at normal incidence, and the colour is that of its mirror reflection in daylight. They and ε are means over polarisations. The film is free-standing and has that mean ε, and the sunlight is AM1.5G. The sphere is far smaller than the wavelength, and a value for a range is a mean over photon energy.", "The lowest plasmon is taken as the first energy at which ε₁ rises through zero with an ε₂ under 2, or under 5 if that zero is sharp. The strongest peak of energy loss can lie far higher. Over 8 eV ε₁ often grazes zero, so the plasmon can be many eV wide, and another zero could have counted. Its energy hasn't been tested against measurement."], "values": {"unscreened_plasma_energy_of_free_electrons_eV": 4.21, "lowest_plasmon_eV": 13.37, "interband_onset_eV": null, "reflectance_percent": {"450 nm": 56, "550 nm": 61, "633 nm": 57, "650 nm": 57}, "permittivity_at_633_nm": {"ε1": 0.94, "ε2": 25}, "interband_ε2": {"0.5 eV": 85, "0.75 eV": 52, "1 eV": 27, "1.25 eV": 21, "1.5 eV": 19, "2 eV": 25, "3 eV": 14, "5 eV": 5.8}, "colour_CIELAB": {"L*": 82, "a*": -6, "b*": 3, "C*": 7}, "sunlight_absorbed_by_an_opaque_piece_percent": 40, "daylight_through_a_10_nm_film_percent": 17, "absorption_of_a_small_sphere_in_water_um2_per_um3": {"400 to 700 nm": 14, "700 to 1350 nm": 5.9}, "mean_interband_ε2_from_800_to_2500_nm": 37}, "structure": {"cell": {"a": 8.042}, "sites": [["Sr", "4a", 0, 0, 0], ["Y", "4c", 0.25, 0.25, 0.25], ["Al", "16e", 0.6245, 0.6245, 0.6245]], "relaxed_in": "r²SCAN", "starting_structure": "a calculated one from the Alexandria database"}, "ground_state": {"method": "r²SCAN", "program": "dft", "energy_above_hull_meV_per_atom": 52, "magnetic_order": "none"}, "notes_on_the_results": {"notes": ["The mean ε₁ first rises through zero at 1.28 eV, but with an ε₂ of 23 that is too damped to count as a plasmon. The lowest zero that is sharp, or has little loss, is the plasmon at 13.37 eV.", "Up to 8 eV, the mean ε₂ of the transitions between bands has a local peak of 27 at 2.2 eV. It is already over 1 at 0.3 eV, the lowest energy that is looked at, so no onset is given. A clear window, in which it stays under 1 just above the plasmon, is looked for only where the plasmon lies under 5 eV.", "Between 0.5 and 5 eV, a small sphere of it in water absorbs with its most prominent peak at 1.55 eV, where its cross-section for each volume is 8.4 μm² per μm³ and ε is 1.3 + 19i. By 5 eV that cross-section has risen further, to 63. The sphere's plasmon needs ε₁ near −3.5 and a small ε₂."]}, "run_times": {"this_property": ["r²SCAN single point with independent-particle optics (6 atoms, 8×8×8 k-mesh, 66 bands, k·p interpolation between the k-points): 27 s on 4 vCPUs (AMD EPYC)."]}}